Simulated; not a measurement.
{"formula": "Sr2Ta2O7", "space_group": "Cmcm", "property": "point defect", "of": {"defect": "O vacancy", "site": ["O", "8f", 0, 0.2063, 0.0119]}, "method": {"name": "DD-RSH-CAM supercell at one k-point, with the atoms held where r²SCAN left them after a search in PBEsol, and corrected for its size", "program": "VASP 6.6.1, with our DFT code for the band gap and the permittivities, and pydefect 0.10.1 for the correction", "known_error": "Seven anion vacancies' levels were 0.2 eV from measured ones on average."}, "notes": ["The remaining notes are on the crystal's structure and ground state.", "In a wide-gap oxide of Ti, V, Nb, Ta, Mo or W, the gap in r²SCAN is typically 0 to 15% below the measured edge of absorption, by our tests."], "caution": "Some of these results are doubtful; see the notes after them.", "structure": {"cell": {"a": 3.958, "b": 27.316, "c": 5.702}, "sites": [["Sr", "4c", 0, 0.2865, 0.25], ["Sr", "4c", 0, 0.5533, 0.25], ["Ta", "4c", 0, 0.1597, 0.25], ["Ta", "4c", 0, 0.945, 0.25], ["O", "4a", 0, 0, 0], ["O", "4c", 0, 0.453, 0.25], ["O", "4c", 0, 0.6493, 0.25], ["O", "8f", 0, 0.0992, 0.0079], ["O", "8f", 0, 0.2063, 0.0119]], "relaxed_in": "r²SCAN", "starting_structure": "a calculated one from the Materials Project"}, "values": {"host_band_gap_eV": 5.76, "stable_charges": [2, 1, 0], "further_charges_may_be_stable": true, "transition_levels": [{"charges": "+2/+1", "above_valence_band_eV": 4.97, "below_conduction_band_eV": 0.8}, {"charges": "+1/0", "above_valence_band_eV": null, "below_conduction_band_eV": null}]}, "ground_state": {"method": "r²SCAN", "program": "our DFT code", "energy_above_hull_meV_per_atom": 0, "magnetic_order": "none"}, "notes_on_the_results": {"notes": ["The perfect crystal gains by a distortion that a defect or a carrier set off in another calculation, so it is probably unstable at 0 K, and these numbers are for the undistorted form.", "Charges from +2 to 0 were calculated, in a supercell of 88 atoms whose images lie 9.8 Å apart. There, at one mean-value k-point, away from Γ, VASP relaxed seven defect structures with PBEsol, and then, with r²SCAN, the best at each charge that the defect held. A relaxation stops, often at its first step in the second functional, once it is predicted to gain under 4 meV more in the first or 8 meV in the second, and that gain is counted. One that runs out of steps may have up to 50 meV left. The size correction (after Kumagai and Oba) uses a static permittivity taken as 19 to 151 by axis. In our DFT code's perturbation theory with r²SCAN a polar vibration is too near zero in frequency to fix the permittivity, and that vibration is taken as real and very soft. Of three sites it is on the one that is lowest at a charge of +2, by 0.58 and 0.64 eV in PBEsol. Its other charges were started only there, and on another site its levels may differ. Of the five sites that O has, only three were calculated.", "VASP then ran DD-RSH-CAM on four of the defect's structures and on the perfect cell, with the atoms held. Those are the states that were stable in r²SCAN or might become so, and the hybrid hasn't tested any other charge. The valence-band top is the perfect cell's highest level, moved by r²SCAN's step from its k-point to the true top, and the gap of 5.8 eV is DD-RSH-CAM's by our DFT code. These values leave out spin–orbit coupling, which narrows the ground state's gap by 0.05 eV. DD-RSH-CAM's share of exact exchange falls from 100% at short range to 24% at long range, which is the inverse of the crystal's electronic permittivity, and is half way between at 0.3 Å. Where a band edge is made of d levels whose shell isn't full, DD-RSH-CAM's gap can be far too wide: by 1 to 3 eV in the monoxides from MnO to NiO (Liu et al., 2020, J. Phys.: Condens. Matter 32, 015502). In our tests it is 0.7 eV too wide in TiO₂, whose shell is empty, and in LiCoO₂, whose cobalt has no moment, it is 6.5 eV where HSE06 gives 4.2.", "A carrier that is widely spread in r²SCAN isn't shown to be localised in the hybrid. In so small a cell its exchange with itself and the size correction then make its level too deep, so that isn't settled.", "As the Fermi level rises through the gap, the defect's charge goes from +2 to +1, then 0. (+2/+1) lies 4.97 eV above the valence-band top and 0.80 eV below the conduction-band bottom. (+1/0) isn't settled, and came out 5.33 eV above the valence-band top and 0.44 eV below the conduction-band bottom. No negative state was found to be stable in the gap.", "Counting from the valence-band top, the study from r²SCAN's energies, in HSE06's gap of 4.4 eV, has (+2/+1) at 3.82 eV; (+1/0) not settled. That puts (+2/+1) 0.61 eV below HSE06's conduction-band bottom. That study's energy at a charge of +1 isn't plain r²SCAN's, whose self-interaction tends to spread a carrier. The trapped electron's energy is taken from its orbital, as calculated in the same structure without that carrier.", "At a charge of +2, its nearest Ta (at first 1.86 Å away) moves about 0.3 Å outwards. At a charge of +1, with one unpaired electron and 67% of the atoms' spin on one Ta, its nearest Ta (at first 1.86 Å away) moves about 0.15 Å outwards. At a charge of 0, its nearest Ta (at first 1.86 Å away) moves about 0.1 Å outwards.", "At a charge of 0, DD-RSH-CAM leaves a force of 0.9 eV/Å, net of any in the perfect cell, on an atom, so that state might gain up to some tenths of an eV by relaxing. With self-interaction taken out, the study in r²SCAN traps an electron 0.61 eV from the conduction-band bottom, at a charge of +1. Methods can differ by half an eV or more on such a carrier, even on one structure.", "No run was made at a negative charge, since the search stops where PBEsol shows no level of the defect's own for more electrons, so such a state isn't ruled out."]}, "run_times": {"this_property": ["Our DFT code, r²SCAN DFPT permittivity and Born charges with their ground state (22 atoms, 40 k-points, further k-points of its own for the field's response): 25 s on 16 vCPUs (AMD EPYC).", "Our DFT code, RPA@r²SCAN dielectric matrix at one q-point with its ground state (22 atoms, 6 k-points, 1,286 empty bands, 150 eV screening cutoff): 84 s on 16 vCPUs (Intel Xeon).", "Our DFT code, DD-RSH-CAM single point (22 atoms, 36 k-points): 3.2 min on 16 vCPUs (AMD EPYC).", "Our DFT code, DD-RSH-CAM's screened stand-in single point with band energies (22 atoms, 36 k-points, bands at 4 k-points): 85 s on 16 vCPUs (AMD EPYC).", "Our DFT code, r²SCAN single point (22 atoms, 40 k-points): 14 s on 4 vCPUs (Intel Xeon 6975P-C).", "Our DFT code, HSE06 single point with band energies (22 atoms, 36 k-points, bands at 4 k-points): 1.8 min on 16 vCPUs (Intel Xeon).", "Our DFT code, r²SCAN single point with band energies (22 atoms, 100 k-points, bands at 4 k-points): 21 s on 4 vCPUs (Intel Xeon 6975P-C).", "Our DFT code, r²SCAN DFPT Γ-point phonons, permittivity and Born charges with their ground state (22 atoms, 40 k-points, further k-points of its own for the field's response): 70 s on 16 vCPUs (AMD EPYC).", "Our DFT code, r²SCAN DFPT Γ-point phonons with their ground state (22 atoms, 189 k-points): 1.9 min on 16 vCPUs (AMD EPYC).", "pydefect, finite-size charge corrections, 14 runs: 2 to 5 s each on 4 vCPUs, summing to 42 s.", "Its runs, timed or not, include those on the perfect crystal, and the semilocal search for the defect's structures."]}}